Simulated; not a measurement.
{"formula": "Cs2HgBr4", "space_group": "Pnma", "property": "band gap", "method": {"name": "HSE06, without phonons or spin–orbit coupling, but for the values that name the coupling", "program": "dft", "known_error": "In our tests on 150 semiconductors to which it gave 1 to 4 eV, HSE06 missed the measured gap by 0.3 eV on average, and was up to about 1 eV too narrow in ionic ones."}, "notes": ["The change that spin–orbit coupling makes to the gap is from HSE06 made self-consistent with it.", "In our tests on 16 gaps under 4 eV, HSE06 with the coupling was 0.2 eV narrower than measured on average, and it can be 1 eV narrower in an ionic crystal."], "structure": {"cell": {"a": 10.275, "b": 7.819, "c": 13.662}, "sites": [["Cs", "4c", 0.0195, 0.25, 0.1653], ["Cs", "4c", 0.3864, 0.25, 0.9122], ["Hg", "4c", 0.2827, 0.25, 0.5775], ["Br", "4c", 0.0334, 0.25, 0.8977], ["Br", "4c", 0.1776, 0.25, 0.4005], ["Br", "8d", 0.1714, 0.52, 0.6552]], "relaxed_in": "r²SCAN+rVV10", "starting_structure": "a measured one from the Crystallography Open Database"}, "values": {"band_gap_eV": 3.52, "gap_type": "direct", "valence_top_at": "Γ", "conduction_bottom_at": "Γ", "least_direct_gap_eV": 3.52, "band_gap_with_spin_orbit_eV": 3.43, "least_direct_gap_with_spin_orbit_eV": 3.43}, "ground_state": {"method": "r²SCAN+rVV10", "program": "dft", "energy_above_hull_meV_per_atom": 5, "band_gap_eV": 2.79, "band_gap_with_spin_orbit_eV": 2.72, "magnetic_order": "none"}, "run_times": {"this_property": ["HSE06 single point with band energies (28 atoms, 4 k-points, bands at 6 k-points): 42 s on 32 vCPUs (Intel Xeon).", "HSE06 single point (28 atoms, 4 k-points): 20 s on 32 vCPUs (Intel Xeon).", "HSE06+SOC single point (28 atoms, 4 k-points): 1.9 min on 32 vCPUs (Intel Xeon).", "Together these used 93 vCPU-minutes."]}}